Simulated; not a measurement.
{"formula": "La21Mn8C12Sb7", "space_group": "Fm-3m", "property": "plasma frequency and Fermi velocity", "method": {"name": "r²SCAN", "program": "The DFT code and BoltzTraP2 26.3.1", "known_error": "In our tests on 28 metals, its plasma frequencies missed the measured ones by 13% in the median and were mostly too high, most of all in the magnets Fe and FeSn, at 1.7 and 2.6 times the measured."}, "notes": ["BoltzTraP2 interpolated the bands from 349 irreducible k-points. The sums over the Fermi surface are at 300 K, without spin–orbit coupling, averaged over magnetic domains. The plasma frequency is Drude's, unscreened. All electrons are taken to have one mean free path λ, which isn't calculated. Correlations that make electrons heavier are left out.", "These are the figures of the magnetic order that is given, and can change much with that order.", "The remaining notes are on the crystal's structure and ground state.", "r²SCAN can give a metal moments that are too large, or that the real one lacks, and can choose the wrong order."], "caution": "The crystal's structure or ground state is in some doubt; see the notes after the results.", "structure": {"cell": {"a": 16.609}, "sites": [["La", "4a", 0, 0, 0], ["La", "32f", 0.1369, 0.1369, 0.1369], ["La", "48i", 0.5, 0.1702, 0.1702], ["Mn", "32f", 0.3065, 0.3065, 0.3065], ["C", "48g", 0.1043, 0.25, 0.25], ["Sb", "4b", 0.5, 0.5, 0.5], ["Sb", "24e", 0.2065, 0, 0]], "relaxed_in": "r²SCAN", "starting_structure": "a measured one from the Crystallography Open Database"}, "values": {"plasma_frequency_eV": 1.1, "rms_fermi_velocity_1e5_m_per_s": 1.46, "resistivity_times_mean_free_path_1e-16_ohm_m2": 64.7}, "ground_state": {"method": "r²SCAN", "program": "dft", "energy_above_hull_meV_per_atom": 0, "magnetic_order": "antiferromagnetic"}, "notes_on_the_results": {"notes": ["On their own k-mesh, these sums have 0.51 states per eV and atom at the Fermi level.", "The remaining notes are on the crystal's structure and ground state.", "In its magnetic order, a distortion strains the crystal by up to 0.3% and shifts atoms by up to 0.04 Å, which is averaged out in the structure that is given."]}, "run_times": {"this_property": ["r²SCAN single point with band energies, 14 runs (48 atoms, 75 k-points, spin-polarised): from 2.8 min (bands at 12 k-points) to 18 min (bands at 160 k-points) on 16 vCPUs (AMD EPYC), summing to 2.6 h.", "BoltzTraP2, band interpolation and Boltzmann transport, 5 runs (48 atoms): from 4 s (30 bands, 12 irreducible k-points) to 15 s (32 bands, 349 irreducible k-points) on 4 vCPUs (AMD EPYC), summing to 34 s.", "Together these used 41 vCPU-hours."]}}